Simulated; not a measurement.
{"material": "amorphous Ti₀.₇Sn₀.₃O₂ on 4H-SiC", "family": "amorphous insulators on GaN and silicon carbide", "design": {"channel": "4H-SiC", "host": "Ti", "guest": "Sn", "share": 0.3, "nitrogen": 0}, "what": "one periodic stack of amorphous Ti₀.₇Sn₀.₃O₂ and 4H-SiC(0001), with two interfaces", "formula": "Sn10Ti23C120H24O78Si120", "method": "Quenched from the melt with the learned potential PET-MAD, and partly relaxed in r²SCAN with the channel's inner planes held. The barriers use this stack's line-up, HSE06 edges for the channel, and dielectric-dependent PBE0 edges for the vibrating glass. The channel is two mirrored halves, whose backs are capped with hydrogen and face each other across a gap.", "check_against_measurements": {"summary": "Barriers for holes were compared with 18 photoemission values from three groups, mostly of simple oxides on GaN. A change of insulator within one group's values was 0.63 eV off, against 1.03 eV for predicting no change, but among the metal oxides alone it was hardly better than predicting no change. Barriers for electrons failed the same check (1.6 eV off, no better than no change), and oxynitrides, the interface's own dipole and the other properties are unchecked.", "properties": {"barrier for holes": {"bar": "missed, with an error in a change of 0.63 eV, where 0.5 was allowed and predicting no change gives 1.03", "least_change_taken_as_resolved": "0.65 eV"}}, "failed": {"barrier for electrons": "an error in a change of 1.63 eV, against a bar of 0.50 and 1.60 for predicting no change"}}, "known_limit": "Against 12 measured cases on GaN and SiC, ten of this method's conduction edges were within about 0.8 eV, as often high as low. MgO's was about 3 eV too low, and that of an oxide of Al and Ti 1.5 eV too high. So a change in the barrier for electrons between insulators was no better than predicting none.", "caveats": ["By our own rule, a cell is partly crystallised if its cations' strongest Bragg peak is over half a perfect crystal's. Glassy ones have 0.15 to 0.4 of it, and some lie between.", "The hybrid's gaps of these glasses can miss those of real films by about 2 eV either way. Silica's is 9.9 eV against a measured 8.9 (Afanas'ev and Stesmans, 2000), and MgO's barriers on GaN are 2.3 eV for holes and 0.1 for electrons, against a measured 1.2 and 2.8 (Supardan and colleagues, 2019)."], "quench_ps": 14.1, "partly_crystallised": false, "strongest_bragg_peak_of_the_cations": 0.373, "barriers_ev": {"electrons": -0.62, "holes": 2.259}, "r2scan_gap_at_one_k_point_ev": 0.074, "largest_force_left_ev_angstrom": 0.778, "structure_from_learned_potential": {"lattice_angstrom": [[9.228, 5.328, 0.0], [-9.228, 5.328, 0.0], [0.0, 0.0, 45.168]], "sites_fractional": [["Si", 0.0011, 0.5019, 0.6097], ["Si", 0.1642, 0.8347, 0.6066], ["Si", 0.0, 0.0009, 0.6056], ["Si", 0.1695, 0.3354, 0.6068], ["Si", 0.3362, 0.6699, 0.6073], ["Si", 0.3313, 0.1679, 0.6068], ["Si", 0.5016, 0.5039, 0.6066], ["Si", 0.6675, 0.8348, 0.6058], ["Si", 0.5009, 0.9987, 0.6073], ["Si", 0.6648, 0.3356, 0.6088], ["Si", 0.8331, 0.6696, 0.6062], ["Si", 0.8344, 0.1655, 0.6073], ["C", 0.1676, 0.6679, 0.5937], ["C", 0.3344, 0.0013, 0.5934], ["C", 0.1656, 0.1679, 0.592], ["C", 0.3341, 0.5023, 0.5927], ["C", 0.501, 0.8341, 0.5921], ["C", 0.4996, 0.3351, 0.5932], ["C", 0.6668, 0.668, 0.5918], ["C", 0.8335, 0.0003, 0.5919], ["C", 0.6673, 0.1688, 0.5941], ["C", 0.8337, 0.501, 0.5941], ["C", 0.9992, 0.8346, 0.5917], ["C", 0.0008, 0.3351, 0.594], ["Si", 0.1665, 0.6665, 0.5518], ["Si", 0.3336, 0.0001, 0.5515], ["Si", 0.1663, 0.167, 0.5509], ["Si", 0.3334, 0.5005, 0.5512], ["Si", 0.4999, 0.8333, 0.5509], ["Si", 0.5001, 0.3337, 0.5515], ["Si", 0.6666, 0.6668, 0.5508], ["Si", 0.8333, 0.0, 0.5508], ["Si", 0.6667, 0.1673, 0.5518], ["Si", 0.8335, 0.4998, 0.5519], ["Si", 0.9997, 0.8334, 0.5507], ["Si", 0.0001, 0.3339, 0.5518], ["C", 0.1667, 0.5, 0.5372], ["C", 0.3333, 0.8333, 0.5372], ["C", 0.1667, 1.0, 0.5372], ["C", 0.3333, 0.3333, 0.5372], ["C", 0.5, 0.6667, 0.5372], ["C", 0.5, 0.1667, 0.5372], ["C", 0.6667, 0.5, 0.5372], ["C", 0.8333, 0.8333, 0.5372], ["C", 0.6667, 1.0, 0.5372], ["C", 0.8333, 0.3333, 0.5372], ["C", 0.0, 0.6667, 0.5372], ["C", 0.0, 0.1667, 0.5372], ["Si", 0.1667, 0.5, 0.4952], ["Si", 0.3333, 0.8333, 0.4952], ["Si", 0.1667, 1.0, 0.4952], ["Si", 0.3333, 0.3333, 0.4952], ["Si", 0.5, 0.6667, 0.4952], ["Si", 0.5, 0.1667, 0.4952], ["Si", 0.6667, 0.5, 0.4952], ["Si", 0.8333, 0.8333, 0.4952], ["Si", 0.6667, 1.0, 0.4952], ["Si", 0.8333, 0.3333, 0.4952], ["Si", 0.0, 0.6667, 0.4952], ["Si", 0.0, 0.1667, 0.4952], ["C", 0.1667, 0.6667, 0.4813], ["C", 0.3333, 0.0, 0.4813], ["C", 0.1667, 0.1667, 0.4813], ["C", 0.3333, 0.5, 0.4813], ["C", 0.5, 0.8333, 0.4813], ["C", 0.5, 0.3333, 0.4813], ["C", 0.6667, 0.6667, 0.4813], ["C", 0.8333, 0.0, 0.4813], ["C", 0.6667, 0.1667, 0.4813], ["C", 0.8333, 0.5, 0.4813], ["C", 0.0, 0.8333, 0.4813], ["C", 0.0, 0.3333, 0.4813], ["Si", 0.1667, 0.6667, 0.4395], ["Si", 0.3333, 0.0, 0.4395], ["Si", 0.1667, 0.1667, 0.4395], ["Si", 0.3333, 0.5, 0.4395], ["Si", 0.5, 0.8333, 0.4395], ["Si", 0.5, 0.3333, 0.4395], ["Si", 0.6667, 0.6667, 0.4395], ["Si", 0.8333, 0.0, 0.4395], ["Si", 0.6667, 0.1667, 0.4395], ["Si", 0.8333, 0.5, 0.4395], ["Si", 0.0, 0.8333, 0.4395], ["Si", 0.0, 0.3333, 0.4395], ["C", 1.0, 0.5, 0.4257], ["C", 0.1667, 0.8333, 0.4257], ["C", 0.0, 0.0, 0.4257], ["C", 0.1667, 0.3333, 0.4257], ["C", 0.3333, 0.6667, 0.4257], ["C", 0.3333, 0.1667, 0.4257], ["C", 0.5, 0.5, 0.4257], ["C", 0.6667, 0.8333, 0.4257], ["C", 0.5, 1.0, 0.4257], ["C", 0.6667, 0.3333, 0.4257], ["C", 0.8333, 0.6667, 0.4257], ["C", 0.8333, 0.1667, 0.4257], ["Si", 1.0, 0.5, 0.3837], ["Si", 0.1667, 0.8333, 0.3837], ["Si", 0.0, 0.0, 0.3837], ["Si", 0.1667, 0.3333, 0.3837], ["Si", 0.3333, 0.6667, 0.3837], ["Si", 0.3333, 0.1667, 0.3837], ["Si", 0.5, 0.5, 0.3837], ["Si", 0.6667, 0.8333, 0.3837], ["Si", 0.5, 1.0, 0.3837], ["Si", 0.6667, 0.3333, 0.3837], ["Si", 0.8333, 0.6667, 0.3837], ["Si", 0.8333, 0.1667, 0.3837], ["C", 0.1667, 0.6667, 0.3698], ["C", 0.3333, 0.0, 0.3698], ["C", 0.1667, 0.1667, 0.3698], ["C", 0.3333, 0.5, 0.3698], ["C", 0.5, 0.8333, 0.3698], ["C", 0.5, 0.3333, 0.3698], ["C", 0.6667, 0.6667, 0.3698], ["C", 0.8333, 0.0, 0.3698], ["C", 0.6667, 0.1667, 0.3698], ["C", 0.8333, 0.5, 0.3698], ["C", 0.0, 0.8333, 0.3698], ["C", 0.0, 0.3333, 0.3698], ["H", 0.1667, 0.6667, 0.3461], ["H", 0.3333, 0.0, 0.3461], ["H", 0.1667, 0.1667, 0.3461], ["H", 0.3333, 0.5, 0.3461], ["H", 0.5, 0.8333, 0.3461], ["H", 0.5, 0.3333, 0.3461], ["H", 0.6667, 0.6667, 0.3461], ["H", 0.8333, 0.0, 0.3461], ["H", 0.6667, 0.1667, 0.3461], ["H", 0.8333, 0.5, 0.3461], ["H", 0.0, 0.8333, 0.3461], ["H", 0.0, 0.3333, 0.3461], ["Si", 0.9992, 0.5019, 0.0001], ["Si", 0.1682, 0.8344, 0.9995], ["Si", 0.9998, 0.0015, 0.9994], ["Si", 0.1719, 0.3361, 0.999], ["Si", 0.3304, 0.6685, 0.9987], ["Si", 0.3343, 0.1708, 0.9996], ["Si", 0.5035, 0.5041, 0.0011], ["Si", 0.6683, 0.8325, 1.0], ["Si", 0.4975, 0.9998, 0.9987], ["Si", 0.6646, 0.3313, 0.9987], ["Si", 0.833, 0.664, 0.9986], ["Si", 0.8303, 0.1635, 0.9994], ["C", 0.1658, 0.667, 0.0146], ["C", 0.334, 0.0031, 0.0139], ["C", 0.1663, 0.1669, 0.0137], ["C", 0.335, 0.5039, 0.014], ["C", 0.5005, 0.8341, 0.013], ["C", 0.5006, 0.3352, 0.0144], ["C", 0.6702, 0.6686, 0.0144], ["C", 0.8332, 0.9996, 0.0145], ["C", 0.6653, 0.1656, 0.0135], ["C", 0.8306, 0.4982, 0.0139], ["C", 0.9991, 0.8334, 0.0129], ["C", 0.0005, 0.3327, 0.0125], ["Si", 0.1666, 0.6668, 0.0556], ["Si", 0.3336, 0.0007, 0.0553], ["Si", 0.1666, 0.1665, 0.0553], ["Si", 0.3334, 0.5009, 0.0554], ["Si", 0.5, 0.8336, 0.055], ["Si", 0.5003, 0.3335, 0.0556], ["Si", 0.6676, 0.6671, 0.0557], ["Si", 0.8333, 0.9999, 0.0556], ["Si", 0.6662, 0.1663, 0.0552], ["Si", 0.8325, 0.4997, 0.0553], ["Si", 0.9997, 0.8331, 0.055], ["Si", 0.0001, 0.3331, 0.0549], ["C", 0.1667, 0.5, 0.0696], ["C", 0.3333, 0.8333, 0.0696], ["C", 0.1667, 1.0, 0.0696], ["C", 0.3333, 0.3333, 0.0696], ["C", 0.5, 0.6667, 0.0696], ["C", 0.5, 0.1667, 0.0696], ["C", 0.6667, 0.5, 0.0696], ["C", 0.8333, 0.8333, 0.0696], ["C", 0.6667, 1.0, 0.0696], ["C", 0.8333, 0.3333, 0.0696], ["C", 0.0, 0.6667, 0.0696], ["C", 0.0, 0.1667, 0.0696], ["Si", 0.1667, 0.5, 0.1115], ["Si", 0.3333, 0.8333, 0.1115], ["Si", 0.1667, 1.0, 0.1115], ["Si", 0.3333, 0.3333, 0.1115], ["Si", 0.5, 0.6667, 0.1115], ["Si", 0.5, 0.1667, 0.1115], ["Si", 0.6667, 0.5, 0.1115], ["Si", 0.8333, 0.8333, 0.1115], ["Si", 0.6667, 1.0, 0.1115], ["Si", 0.8333, 0.3333, 0.1115], ["Si", 0.0, 0.6667, 0.1115], ["Si", 0.0, 0.1667, 0.1115], ["C", 0.1667, 0.6667, 0.1255], ["C", 0.3333, 0.0, 0.1255], ["C", 0.1667, 0.1667, 0.1255], ["C", 0.3333, 0.5, 0.1255], ["C", 0.5, 0.8333, 0.1255], ["C", 0.5, 0.3333, 0.1255], ["C", 0.6667, 0.6667, 0.1255], ["C", 0.8333, 0.0, 0.1255], ["C", 0.6667, 0.1667, 0.1255], ["C", 0.8333, 0.5, 0.1255], ["C", 0.0, 0.8333, 0.1255], ["C", 0.0, 0.3333, 0.1255], ["Si", 0.1667, 0.6667, 0.1672], ["Si", 0.3333, 0.0, 0.1672], ["Si", 0.1667, 0.1667, 0.1672], ["Si", 0.3333, 0.5, 0.1672], ["Si", 0.5, 0.8333, 0.1672], ["Si", 0.5, 0.3333, 0.1672], ["Si", 0.6667, 0.6667, 0.1672], ["Si", 0.8333, 0.0, 0.1672], ["Si", 0.6667, 0.1667, 0.1672], ["Si", 0.8333, 0.5, 0.1672], ["Si", 0.0, 0.8333, 0.1672], ["Si", 0.0, 0.3333, 0.1672], ["C", 1.0, 0.5, 0.181], ["C", 0.1667, 0.8333, 0.181], ["C", 0.0, 0.0, 0.181], ["C", 0.1667, 0.3333, 0.181], ["C", 0.3333, 0.6667, 0.181], ["C", 0.3333, 0.1667, 0.181], ["C", 0.5, 0.5, 0.181], ["C", 0.6667, 0.8333, 0.181], ["C", 0.5, 1.0, 0.181], ["C", 0.6667, 0.3333, 0.181], ["C", 0.8333, 0.6667, 0.181], ["C", 0.8333, 0.1667, 0.181], ["Si", 1.0, 0.5, 0.223], ["Si", 0.1667, 0.8333, 0.223], ["Si", 0.0, 0.0, 0.223], ["Si", 0.1667, 0.3333, 0.223], ["Si", 0.3333, 0.6667, 0.223], ["Si", 0.3333, 0.1667, 0.223], ["Si", 0.5, 0.5, 0.223], ["Si", 0.6667, 0.8333, 0.223], ["Si", 0.5, 1.0, 0.223], ["Si", 0.6667, 0.3333, 0.223], ["Si", 0.8333, 0.6667, 0.223], ["Si", 0.8333, 0.1667, 0.223], ["C", 0.1667, 0.6667, 0.2369], ["C", 0.3333, 0.0, 0.2369], ["C", 0.1667, 0.1667, 0.2369], ["C", 0.3333, 0.5, 0.2369], ["C", 0.5, 0.8333, 0.2369], ["C", 0.5, 0.3333, 0.2369], ["C", 0.6667, 0.6667, 0.2369], ["C", 0.8333, 0.0, 0.2369], ["C", 0.6667, 0.1667, 0.2369], ["C", 0.8333, 0.5, 0.2369], ["C", 0.0, 0.8333, 0.2369], ["C", 0.0, 0.3333, 0.2369], ["H", 0.1667, 0.6667, 0.2606], ["H", 0.3333, 0.0, 0.2606], ["H", 0.1667, 0.1667, 0.2606], ["H", 0.3333, 0.5, 0.2606], ["H", 0.5, 0.8333, 0.2606], ["H", 0.5, 0.3333, 0.2606], ["H", 0.6667, 0.6667, 0.2606], ["H", 0.8333, 0.0, 0.2606], ["H", 0.6667, 0.1667, 0.2606], ["H", 0.8333, 0.5, 0.2606], ["H", 0.0, 0.8333, 0.2606], ["H", 0.0, 0.3333, 0.2606], ["O", 0.3455, 0.1912, 0.9636], ["O", 0.4592, 0.3057, 0.9149], ["O", 0.6522, 0.9342, 0.8622], ["Sn", 0.1071, 0.7295, 0.8358], ["Ti", 0.489, 0.8501, 0.672], ["Ti", 0.6667, 0.6764, 0.6686], ["O", 0.7661, 0.7548, 0.858], ["O", 0.7034, 0.2953, 0.7972], ["Sn", 0.1203, 0.4652, 0.7609], ["Sn", 0.8879, 0.3899, 0.8207], ["Ti", 0.6447, 0.3391, 0.6858], ["O", 0.1655, 0.0051, 0.6895], ["O", 0.991, 0.509, 0.9647], ["O", 0.0077, 0.5298, 0.7873], ["O", 0.9906, 0.2824, 0.8059], ["O", 0.2775, 0.4745, 0.789], ["O", 0.3189, 0.9855, 0.9155], ["O", 0.3516, 0.6747, 0.6435], ["O", 0.325, 0.8667, 0.8515], ["Ti", 0.7197, 0.9903, 0.7359], ["Ti", 0.6727, 0.6566, 0.934], ["O", 0.6163, 0.15, 0.9048], ["O", 0.8204, 0.3585, 0.6917], ["Sn", 0.6769, 0.5632, 0.7397], ["Sn", 0.2959, 0.0549, 0.7917], ["Sn", 0.3292, 0.0118, 0.7178], ["O", 0.8378, 0.1452, 0.6427], ["O", 0.3233, 0.6807, 0.9631], ["O", 0.0829, 0.8558, 0.865], ["O", 0.8167, 0.1371, 0.9636], ["O", 0.8896, 0.5703, 0.8399], ["O", 0.4616, 0.0658, 0.7561], ["Ti", 0.2751, 0.5186, 0.8281], ["Ti", 0.8387, 0.0008, 0.9421], ["Ti", 0.2692, 0.9808, 0.8769], ["O", 0.1895, 0.3408, 0.6429], ["O", 0.4919, 0.1732, 0.6951], ["O", 0.2921, 0.667, 0.7545], ["Ti", 0.0037, 0.5126, 0.6881], ["O", 0.2019, 0.3448, 0.9639], ["Sn", 0.3911, 0.366, 0.8753], ["O", 0.6837, 0.8291, 0.9636], ["O", 0.5851, 0.4468, 0.8567], ["O", 0.1404, 0.8337, 0.6418], ["O", 0.66, 0.5322, 0.695], ["O", 0.1087, 0.6838, 0.9161], ["O", 0.9569, 0.0545, 0.851], ["O", 0.2462, 0.3471, 0.9055], ["O", 0.092, 0.3015, 0.7381], ["O", 0.7853, 0.5957, 0.9077], ["O", 0.0982, 0.0946, 0.7926], ["Ti", 0.8001, 0.2311, 0.8947], ["O", 0.3799, 0.8713, 0.6971], ["O", 0.4017, 0.7862, 0.9064], ["O", 0.1819, 0.5108, 0.6896], ["O", 0.3149, 0.3415, 0.6903], ["O", 0.5131, 0.5264, 0.6425], ["O", 0.2373, 0.3284, 0.8403], ["O", 0.1766, 0.835, 0.9645], ["Ti", 0.9336, 0.5682, 0.9319], ["O", 0.9881, 0.0082, 0.9631], ["O", 0.8246, 0.6504, 0.9623], ["O", 0.1279, 0.5516, 0.8397], ["O", 0.6523, 0.3383, 0.6445], ["Ti", 0.8504, 0.0213, 0.6699], ["Ti", 0.0657, 0.1836, 0.824], ["O", 0.6721, 0.838, 0.6423], ["O", 0.1626, 0.8438, 0.7377], ["O", 0.134, 0.8172, 0.7957], ["Ti", 0.0132, 0.8318, 0.6699], ["Ti", 0.7585, 0.5891, 0.8666], ["O", 0.0014, 0.0034, 0.6422], ["O", 0.7777, 0.8404, 0.9141], ["O", 0.5349, 0.5934, 0.7589], ["O", 0.8277, 0.6854, 0.6421], ["Ti", 0.2865, 0.7928, 0.9353], ["O", 0.5033, 0.6738, 0.6867], ["O", 0.9912, 0.6796, 0.689], ["O", 0.7693, 0.1719, 0.7466], ["O", 0.8867, 0.408, 0.9109], ["O", 0.0089, 0.1379, 0.6895], ["O", 0.5154, 0.5646, 0.9134], ["O", 0.5828, 0.8692, 0.7602], ["O", 0.6459, 0.3658, 0.7379], ["Ti", 0.193, 0.1828, 0.6703], ["O", 0.5153, 0.5169, 0.9652], ["O", 0.4195, 0.7159, 0.8162], ["O", 0.2602, 0.1224, 0.7464], ["O", 0.8223, 0.2689, 0.856], ["Sn", 0.075, 0.1192, 0.7486], ["O", 0.8677, 0.099, 0.9055], ["Ti", 0.3229, 0.5039, 0.6721], ["Ti", 0.3532, 0.3751, 0.9379], ["Sn", 0.45, 0.7811, 0.8646], ["O", 0.8687, 0.6858, 0.7554], ["O", 0.3147, 0.1708, 0.6421], ["Ti", 0.6442, 0.2247, 0.7611], ["O", 0.8335, 0.8329, 0.685], ["O", 0.0043, 0.5037, 0.6452], ["O", 0.3216, 0.1538, 0.8636], ["O", 0.5005, 0.978, 0.6428], ["O", 0.6558, 0.3188, 0.963], ["O", 0.8745, 0.9699, 0.7427], ["O", 0.4829, 0.9964, 0.9626], ["Sn", 0.4946, 0.1627, 0.9368], ["Ti", 0.0418, 0.6956, 0.7585], ["O", 0.0225, 0.5399, 0.7319], ["Ti", 0.8079, 0.9305, 0.875], ["Ti", 0.4451, 0.6904, 0.7748], ["O", 0.6792, 0.9715, 0.694], ["O", 0.4003, 0.5728, 0.8612]]}, "structure_after_r2scan": {"lattice_angstrom": [[9.228, 5.328, 0.0], [-9.228, 5.328, 0.0], [0.0, 0.0, 45.168]], "sites_fractional": [["Si", 0.0006, 0.5009, 0.6089], ["Si", 0.1637, 0.8328, 0.6059], ["Si", 1.0, 0.0003, 0.6053], ["Si", 0.1689, 0.3341, 0.6062], ["Si", 0.3358, 0.6689, 0.6069], ["Si", 0.3321, 0.1667, 0.6061], ["Si", 0.5014, 0.5025, 0.6062], ["Si", 0.6675, 0.8341, 0.6056], ["Si", 0.5002, 0.9972, 0.6072], ["Si", 0.6649, 0.334, 0.6081], ["Si", 0.8327, 0.6681, 0.6057], ["Si", 0.8344, 0.1643, 0.6075], ["C", 0.1672, 0.6664, 0.5937], ["C", 0.334, 0.9998, 0.5935], ["C", 0.1661, 0.1669, 0.5921], ["C", 0.3337, 0.5013, 0.5929], ["C", 0.5008, 0.8332, 0.5923], ["C", 0.4997, 0.3341, 0.5932], ["C", 0.6666, 0.6673, 0.592], ["C", 0.8334, 0.9997, 0.5922], ["C", 0.6672, 0.1671, 0.5945], ["C", 0.8334, 0.4998, 0.594], ["C", 0.9988, 0.8337, 0.5917], ["C", 0.0002, 0.3337, 0.5942], ["Si", 0.1666, 0.6662, 0.5514], ["Si", 0.3337, 0.9999, 0.5512], ["Si", 0.1664, 0.1667, 0.5506], ["Si", 0.3334, 0.5004, 0.551], ["Si", 0.5, 0.8331, 0.5508], ["Si", 0.5001, 0.3336, 0.5512], ["Si", 0.6666, 0.6669, 0.5506], ["Si", 0.8333, 0.9999, 0.5506], ["Si", 0.6668, 0.1669, 0.5517], ["Si", 0.8335, 0.4998, 0.5516], ["Si", 0.9995, 0.8334, 0.5505], ["Si", 0.9999, 0.3335, 0.5516], ["C", 0.1667, 0.5, 0.5372], ["C", 0.3333, 0.8333, 0.5372], ["C", 0.1667, 1.0, 0.5372], ["C", 0.3333, 0.3333, 0.5372], ["C", 0.5, 0.6667, 0.5372], ["C", 0.5, 0.1667, 0.5372], ["C", 0.6667, 0.5, 0.5372], ["C", 0.8333, 0.8333, 0.5372], ["C", 0.6667, 1.0, 0.5372], ["C", 0.8333, 0.3333, 0.5372], ["C", 0.0, 0.6667, 0.5372], ["C", 0.0, 0.1667, 0.5372], ["Si", 0.1667, 0.5, 0.4952], ["Si", 0.3333, 0.8333, 0.4952], ["Si", 0.1667, 1.0, 0.4952], ["Si", 0.3333, 0.3333, 0.4952], ["Si", 0.5, 0.6667, 0.4952], ["Si", 0.5, 0.1667, 0.4952], ["Si", 0.6667, 0.5, 0.4952], ["Si", 0.8333, 0.8333, 0.4952], ["Si", 0.6667, 1.0, 0.4952], ["Si", 0.8333, 0.3333, 0.4952], ["Si", 0.0, 0.6667, 0.4952], ["Si", 0.0, 0.1667, 0.4952], ["C", 0.1667, 0.6667, 0.4813], ["C", 0.3333, 0.0, 0.4813], ["C", 0.1667, 0.1667, 0.4813], ["C", 0.3333, 0.5, 0.4813], ["C", 0.5, 0.8333, 0.4813], ["C", 0.5, 0.3333, 0.4813], ["C", 0.6667, 0.6667, 0.4813], ["C", 0.8333, 0.0, 0.4813], ["C", 0.6667, 0.1667, 0.4813], ["C", 0.8333, 0.5, 0.4813], ["C", 0.0, 0.8333, 0.4813], ["C", 0.0, 0.3333, 0.4813], ["Si", 0.1667, 0.6667, 0.4395], ["Si", 0.3333, 0.0, 0.4395], ["Si", 0.1667, 0.1667, 0.4395], ["Si", 0.3333, 0.5, 0.4395], ["Si", 0.5, 0.8333, 0.4395], ["Si", 0.5, 0.3333, 0.4395], ["Si", 0.6667, 0.6667, 0.4395], ["Si", 0.8333, 0.0, 0.4395], ["Si", 0.6667, 0.1667, 0.4395], ["Si", 0.8333, 0.5, 0.4395], ["Si", 0.0, 0.8333, 0.4395], ["Si", 0.0, 0.3333, 0.4395], ["C", 1.0, 0.5, 0.4257], ["C", 0.1667, 0.8333, 0.4257], ["C", 0.0, 0.0, 0.4257], ["C", 0.1667, 0.3333, 0.4257], ["C", 0.3333, 0.6667, 0.4257], ["C", 0.3333, 0.1667, 0.4257], ["C", 0.5, 0.5, 0.4257], ["C", 0.6667, 0.8333, 0.4257], ["C", 0.5, 1.0, 0.4257], ["C", 0.6667, 0.3333, 0.4257], ["C", 0.8333, 0.6667, 0.4257], ["C", 0.8333, 0.1667, 0.4257], ["Si", 1.0, 0.5, 0.3837], ["Si", 0.1667, 0.8333, 0.3837], ["Si", 0.0, 0.0, 0.3837], ["Si", 0.1667, 0.3333, 0.3837], ["Si", 0.3333, 0.6667, 0.3837], ["Si", 0.3333, 0.1667, 0.3837], ["Si", 0.5, 0.5, 0.3837], ["Si", 0.6667, 0.8333, 0.3837], ["Si", 0.5, 1.0, 0.3837], ["Si", 0.6667, 0.3333, 0.3837], ["Si", 0.8333, 0.6667, 0.3837], ["Si", 0.8333, 0.1667, 0.3837], ["C", 0.1667, 0.6667, 0.3698], ["C", 0.3333, 0.0, 0.3698], ["C", 0.1667, 0.1667, 0.3698], ["C", 0.3333, 0.5, 0.3698], ["C", 0.5, 0.8333, 0.3698], ["C", 0.5, 0.3333, 0.3698], ["C", 0.6667, 0.6667, 0.3698], ["C", 0.8333, 0.0, 0.3698], ["C", 0.6667, 0.1667, 0.3698], ["C", 0.8333, 0.5, 0.3698], ["C", 0.0, 0.8333, 0.3698], ["C", 0.0, 0.3333, 0.3698], ["H", 0.1667, 0.6667, 0.3461], ["H", 0.3333, 0.0, 0.3461], ["H", 0.1667, 0.1667, 0.3461], ["H", 0.3333, 0.5, 0.3461], ["H", 0.5, 0.8333, 0.3461], ["H", 0.5, 0.3333, 0.3461], ["H", 0.6667, 0.6667, 0.3461], ["H", 0.8333, 0.0, 0.3461], ["H", 0.6667, 0.1667, 0.3461], ["H", 0.8333, 0.5, 0.3461], ["H", 0.0, 0.8333, 0.3461], ["H", 0.0, 0.3333, 0.3461], ["Si", 0.9987, 0.5002, 0.0005], ["Si", 0.1675, 0.8335, 0.0], ["Si", 0.9997, 0.0001, 0.9997], ["Si", 0.1719, 0.3354, 0.9992], ["Si", 0.3303, 0.6677, 0.9993], ["Si", 0.3342, 0.1699, 0.9998], ["Si", 0.5033, 0.5021, 0.0013], ["Si", 0.6677, 0.8308, 0.0001], ["Si", 0.4971, 0.9981, 0.999], ["Si", 0.6651, 0.3303, 0.999], ["Si", 0.8331, 0.6626, 0.9988], ["Si", 0.8304, 0.1621, 0.9993], ["C", 0.1651, 0.6657, 0.0146], ["C", 0.3333, 0.0019, 0.0138], ["C", 0.1661, 0.1661, 0.0135], ["C", 0.3348, 0.5026, 0.0138], ["C", 0.5002, 0.8327, 0.0129], ["C", 0.5005, 0.3337, 0.0143], ["C", 0.6693, 0.6668, 0.0142], ["C", 0.8327, 0.9981, 0.0143], ["C", 0.6651, 0.1638, 0.0133], ["C", 0.8305, 0.4969, 0.0139], ["C", 0.9986, 0.8321, 0.0129], ["C", 0.0002, 0.3312, 0.0122], ["Si", 0.1667, 0.6667, 0.0557], ["Si", 0.3337, 0.0009, 0.0554], ["Si", 0.1668, 0.1666, 0.0553], ["Si", 0.3336, 0.5009, 0.0554], ["Si", 0.5003, 0.8336, 0.0551], ["Si", 0.5005, 0.3334, 0.0556], ["Si", 0.6677, 0.667, 0.0557], ["Si", 0.8333, 0.9998, 0.0557], ["Si", 0.6664, 0.1662, 0.0552], ["Si", 0.8326, 0.4996, 0.0554], ["Si", 0.9997, 0.8331, 0.0551], ["Si", 0.0003, 0.3329, 0.0549], ["C", 0.1667, 0.5, 0.0696], ["C", 0.3333, 0.8333, 0.0696], ["C", 0.1667, 1.0, 0.0696], ["C", 0.3333, 0.3333, 0.0696], ["C", 0.5, 0.6667, 0.0696], ["C", 0.5, 0.1667, 0.0696], ["C", 0.6667, 0.5, 0.0696], ["C", 0.8333, 0.8333, 0.0696], ["C", 0.6667, 1.0, 0.0696], ["C", 0.8333, 0.3333, 0.0696], ["C", 0.0, 0.6667, 0.0696], ["C", 0.0, 0.1667, 0.0696], ["Si", 0.1667, 0.5, 0.1115], ["Si", 0.3333, 0.8333, 0.1115], ["Si", 0.1667, 1.0, 0.1115], ["Si", 0.3333, 0.3333, 0.1115], ["Si", 0.5, 0.6667, 0.1115], ["Si", 0.5, 0.1667, 0.1115], ["Si", 0.6667, 0.5, 0.1115], ["Si", 0.8333, 0.8333, 0.1115], ["Si", 0.6667, 1.0, 0.1115], ["Si", 0.8333, 0.3333, 0.1115], ["Si", 0.0, 0.6667, 0.1115], ["Si", 0.0, 0.1667, 0.1115], ["C", 0.1667, 0.6667, 0.1255], ["C", 0.3333, 0.0, 0.1255], ["C", 0.1667, 0.1667, 0.1255], ["C", 0.3333, 0.5, 0.1255], ["C", 0.5, 0.8333, 0.1255], ["C", 0.5, 0.3333, 0.1255], ["C", 0.6667, 0.6667, 0.1255], ["C", 0.8333, 0.0, 0.1255], ["C", 0.6667, 0.1667, 0.1255], ["C", 0.8333, 0.5, 0.1255], ["C", 0.0, 0.8333, 0.1255], ["C", 0.0, 0.3333, 0.1255], ["Si", 0.1667, 0.6667, 0.1672], ["Si", 0.3333, 0.0, 0.1672], ["Si", 0.1667, 0.1667, 0.1672], ["Si", 0.3333, 0.5, 0.1672], ["Si", 0.5, 0.8333, 0.1672], ["Si", 0.5, 0.3333, 0.1672], ["Si", 0.6667, 0.6667, 0.1672], ["Si", 0.8333, 0.0, 0.1672], ["Si", 0.6667, 0.1667, 0.1672], ["Si", 0.8333, 0.5, 0.1672], ["Si", 0.0, 0.8333, 0.1672], ["Si", 0.0, 0.3333, 0.1672], ["C", 1.0, 0.5, 0.181], ["C", 0.1667, 0.8333, 0.181], ["C", 0.0, 0.0, 0.181], ["C", 0.1667, 0.3333, 0.181], ["C", 0.3333, 0.6667, 0.181], ["C", 0.3333, 0.1667, 0.181], ["C", 0.5, 0.5, 0.181], ["C", 0.6667, 0.8333, 0.181], ["C", 0.5, 1.0, 0.181], ["C", 0.6667, 0.3333, 0.181], ["C", 0.8333, 0.6667, 0.181], ["C", 0.8333, 0.1667, 0.181], ["Si", 1.0, 0.5, 0.223], ["Si", 0.1667, 0.8333, 0.223], ["Si", 0.0, 0.0, 0.223], ["Si", 0.1667, 0.3333, 0.223], ["Si", 0.3333, 0.6667, 0.223], ["Si", 0.3333, 0.1667, 0.223], ["Si", 0.5, 0.5, 0.223], ["Si", 0.6667, 0.8333, 0.223], ["Si", 0.5, 1.0, 0.223], ["Si", 0.6667, 0.3333, 0.223], ["Si", 0.8333, 0.6667, 0.223], ["Si", 0.8333, 0.1667, 0.223], ["C", 0.1667, 0.6667, 0.2369], ["C", 0.3333, 0.0, 0.2369], ["C", 0.1667, 0.1667, 0.2369], ["C", 0.3333, 0.5, 0.2369], ["C", 0.5, 0.8333, 0.2369], ["C", 0.5, 0.3333, 0.2369], ["C", 0.6667, 0.6667, 0.2369], ["C", 0.8333, 0.0, 0.2369], ["C", 0.6667, 0.1667, 0.2369], ["C", 0.8333, 0.5, 0.2369], ["C", 0.0, 0.8333, 0.2369], ["C", 0.0, 0.3333, 0.2369], ["H", 0.1667, 0.6667, 0.2606], ["H", 0.3333, 0.0, 0.2606], ["H", 0.1667, 0.1667, 0.2606], ["H", 0.3333, 0.5, 0.2606], ["H", 0.5, 0.8333, 0.2606], ["H", 0.5, 0.3333, 0.2606], ["H", 0.6667, 0.6667, 0.2606], ["H", 0.8333, 0.0, 0.2606], ["H", 0.6667, 0.1667, 0.2606], ["H", 0.8333, 0.5, 0.2606], ["H", 0.0, 0.8333, 0.2606], ["H", 0.0, 0.3333, 0.2606], ["O", 0.346, 0.191, 0.9633], ["O", 0.4693, 0.3058, 0.915], ["O", 0.6463, 0.9138, 0.8632], ["Sn", 0.1086, 0.7211, 0.8392], ["Ti", 0.4852, 0.8465, 0.6714], ["Ti", 0.6654, 0.6714, 0.6682], ["O", 0.7775, 0.7515, 0.8583], ["O", 0.7039, 0.2863, 0.8004], ["Sn", 0.1163, 0.4556, 0.7633], ["Sn", 0.8932, 0.3848, 0.8233], ["Ti", 0.6471, 0.3382, 0.6845], ["O", 0.1628, 0.9968, 0.6875], ["O", 0.9903, 0.5055, 0.9649], ["O", 0.9904, 0.5158, 0.7861], ["O", 0.0084, 0.2906, 0.8055], ["O", 0.2841, 0.466, 0.7866], ["O", 0.3198, 0.9849, 0.9161], ["O", 0.3516, 0.6735, 0.6435], ["O", 0.3255, 0.8476, 0.851], ["Ti", 0.6995, 0.9839, 0.7365], ["Ti", 0.6678, 0.6527, 0.9347], ["O", 0.6182, 0.1401, 0.9058], ["O", 0.8214, 0.3612, 0.6926], ["Sn", 0.6759, 0.5642, 0.7401], ["Sn", 0.2347, 0.0029, 0.7796], ["Sn", 0.3229, 0.0102, 0.7151], ["O", 0.8392, 0.1425, 0.6435], ["O", 0.3205, 0.6787, 0.9635], ["O", 0.0935, 0.8588, 0.8658], ["O", 0.8173, 0.1334, 0.9633], ["O", 0.8939, 0.5629, 0.8421], ["O", 0.4351, 0.0663, 0.7617], ["Ti", 0.2679, 0.4931, 0.8273], ["Ti", 0.8404, 0.9971, 0.9424], ["Ti", 0.2846, 0.9737, 0.8772], ["O", 0.1861, 0.3352, 0.6429], ["O", 0.4998, 0.1729, 0.6973], ["O", 0.2729, 0.6676, 0.7592], ["Ti", 0.0062, 0.5123, 0.6868], ["O", 0.2029, 0.3442, 0.9637], ["Sn", 0.3923, 0.3466, 0.8758], ["O", 0.6833, 0.826, 0.9634], ["O", 0.5833, 0.4444, 0.856], ["O", 0.1398, 0.8279, 0.6414], ["O", 0.6611, 0.5276, 0.6955], ["O", 0.1027, 0.6815, 0.9166], ["O", 0.9548, 0.0476, 0.8475], ["O", 0.2448, 0.3253, 0.905], ["O", 0.0651, 0.2964, 0.7376], ["O", 0.7793, 0.5881, 0.9083], ["O", 0.0922, 0.0775, 0.7863], ["Ti", 0.8025, 0.2251, 0.8958], ["O", 0.3755, 0.8666, 0.6978], ["O", 0.3913, 0.7753, 0.9063], ["O", 0.1836, 0.5104, 0.6893], ["O", 0.3133, 0.3367, 0.6893], ["O", 0.511, 0.5229, 0.6426], ["O", 0.2372, 0.3058, 0.8379], ["O", 0.1741, 0.8324, 0.9646], ["Ti", 0.9299, 0.5636, 0.9329], ["O", 0.9887, 0.0049, 0.9631], ["O", 0.8246, 0.648, 0.9623], ["O", 0.1258, 0.5394, 0.8374], ["O", 0.6535, 0.3368, 0.6443], ["Ti", 0.8439, 0.0137, 0.6699], ["Ti", 0.0657, 0.167, 0.8209], ["O", 0.6726, 0.8372, 0.6427], ["O", 0.1687, 0.8627, 0.743], ["O", 0.1248, 0.7992, 0.7976], ["Ti", 0.0099, 0.8245, 0.6683], ["Ti", 0.7567, 0.5814, 0.8679], ["O", 0.0012, 0.0034, 0.6423], ["O", 0.7789, 0.8361, 0.9137], ["O", 0.5395, 0.6055, 0.7575], ["O", 0.8279, 0.6821, 0.6421], ["Ti", 0.282, 0.7895, 0.9368], ["O", 0.5027, 0.6701, 0.6867], ["O", 0.9975, 0.6813, 0.6899], ["O", 0.7405, 0.1631, 0.7462], ["O", 0.884, 0.4034, 0.9105], ["O", 0.0077, 0.1236, 0.6922], ["O", 0.5116, 0.5643, 0.9134], ["O", 0.5627, 0.8711, 0.7614], ["O", 0.6346, 0.366, 0.7434], ["Ti", 0.1939, 0.181, 0.668], ["O", 0.5144, 0.5109, 0.965], ["O", 0.4209, 0.6964, 0.8165], ["O", 0.2517, 0.1319, 0.7397], ["O", 0.8252, 0.2529, 0.8563], ["Sn", 0.0583, 0.114, 0.7384], ["O", 0.8724, 0.0936, 0.9047], ["Ti", 0.3242, 0.5022, 0.6715], ["Ti", 0.351, 0.367, 0.9387], ["Sn", 0.445, 0.7581, 0.8663], ["O", 0.8729, 0.6783, 0.7543], ["O", 0.3182, 0.1684, 0.642], ["Ti", 0.6291, 0.2216, 0.7655], ["O", 0.8313, 0.8278, 0.6849], ["O", 0.002, 0.5018, 0.6451], ["O", 0.3414, 0.1446, 0.8617], ["O", 0.4992, 0.9763, 0.6433], ["O", 0.6584, 0.3181, 0.9631], ["O", 0.855, 0.9638, 0.7433], ["O", 0.4809, 0.992, 0.9626], ["Sn", 0.499, 0.1614, 0.9376], ["Ti", 0.0387, 0.6757, 0.7579], ["O", 0.0281, 0.5399, 0.7314], ["Ti", 0.809, 0.924, 0.8753], ["Ti", 0.4356, 0.6859, 0.7762], ["O", 0.6752, 0.9673, 0.6934], ["O", 0.3844, 0.5484, 0.861]]}, "definitions": "The barrier for holes is the channel's valence edge less the insulator's, and that for electrons is the insulator's conduction edge less the channel's. By our own rule, the glass's valence edge passes over one filled level for every 20 anions, which in oxides usually puts it 0.2 to 0.7 eV under the highest, and with nitrogen can put it further. Its conduction edge passes over up to as many empty levels that are spread over fewer than ten atoms.", "run_times": ["r²SCAN and HSE06 on the channel's crystal (8 atoms): 8 s on 16 vCPUs (Intel Xeon).", "melt, quench and vibrations of the glass with PET-MAD, 6 runs (108 atoms): 1,646 to 2,138 s each on 4 vCPUs (AMD EPYC).", "r²SCAN relaxation of the glass in the DFT code, 6 runs (108 atoms): 131 to 361 s each on 16 vCPUs (AMD EPYC).", "levels of the glass in the DFT code, once with HSE06 and twice with dielectric-dependent PBE0, 6 runs (108 atoms): 408 to 1,243 s each on 16 vCPUs (AMD EPYC, Intel Xeon).", "melt and quench of the insulator on the channel with PET-MAD, 10 runs (279 atoms): 674 to 2,128 s each on 16 vCPUs (AMD EPYC, Intel Xeon).", "r²SCAN relaxation of the stack in the DFT code, 10 runs (375 atoms): 202 to 1,259 s each on 16 vCPUs (AMD EPYC, Intel Xeon)."]}